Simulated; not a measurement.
{"subject": "A step of wet etching: the Si–C bond of SiF₃–CH=CH₂, attacked in water by OH⁻, with 3 further water molecules", "context": "The cluster is a free molecule that stands for one site of a low-k film, as made or after a plasma, with no lattice to hold it. The etchant is met in TMAH, KOH and ammonia baths. Clusters and etchants are crossed systematically, so this needn't be a workable etch, and one step's rate isn't a film's etch rate.", "cluster_smiles": "C=[CH:2][Si:1](F)(F)F", "etchant_smiles": "[OH-:3]", "numbered_atoms": "1 is the centre, 2 leaves it, and 3 or an atom like it attacks. Protons on N, O, S and halogens are free to move, so the names are of the starting forms.", "total_charge": -1, "method": {"search": "A learned potential (OrbMol-v2), with a correction for the solvent that we fitted to DFT, searched at random for the complexes, intermediates and saddles, with protons passing directly or by way of the other molecules. It kept only paths on which the named etchant breaks the named bond, though a water may bind the centre too, and which leave the cluster's other bonds whole. So an attack by another of the molecules, on another bond or on a capping group may be faster. Most of that search ran on a quicker network that we taught to copy the potential, which then refined the lowest. All structures are closed shells, so no path by way of radicals, or of the solid's own electrons and holes, was searched.", "structures_and_vibrations": "B3LYP-D4 in PySCF, in a C-PCM continuum of water with SMD's radii (but at least 2 Å for metals), then converged the lowest candidates, followed each saddle downhill to both its ends by relaxations in short steps, and gave the vibrations, by differences of its forces. Its basis is def2-SVP on H to F, and def2-TZVP on heavier atoms without the main groups' f functions, with diffuse functions on N, chalcogens and halogens. Every structure, vibration and energy here is from DFT or beyond. ", "energies": "Final energies are single points by PySCF, in the def2-TZVPD basis with density fitting, in SMD's continuum of water at 25 °C, with SMD18's radii for Br and I and at least 2 Å for each metal. Elements past Kr have def2's scalar-relativistic core potentials, and there is no other relativity, no spin–orbit coupling and no counterpoise correction. The second continuum is C-PCM, with 1.2 times the van der Waals radii (1.32 Å for H, and at least 2.4 Å for metals) and no surface tensions. The values in a vacuum are on the same structures. There most ions with two or more negative charges don't bind their last electrons, which only the basis holds in. CCSD(T) is a composite estimate of its basis limit in a vacuum, with ωB97M-V's solvation energy added: Hartree–Fock in quadruple zeta, MP2's correlation extrapolated from triple and quadruple zeta (both by PySCF), and Psi4's DLPNO-CCSD(T) less its local MP2 in triple zeta, with its normal cut-offs, but for a tight one on pairs and looser ones on triples. The bases are jun-cc-pV(n+d)Z for H, B to F and Al to Cl, cc-pwCVnZ for the d block, and aug-cc-pwCVnZ less its highest diffuse shell for the heavier p block, with core potentials from Cu on. The d block's outer cores and the heavier p block's d shells are correlated, and other cores are frozen. On 14 small reactions of ours, the local approximation was 0.014 eV (0.6% of their mean size) from canonical CCSD(T) on average, and at most 0.04 eV (3%), and bound every complex a little too weakly.", "charges_and_bond_orders": "Charges, Wiberg's bond orders (both in intrinsic atomic orbitals) and frontier levels are ωB97M-V's in SMD. Atoms are numbered by their lines in that point's own structure, and angles are in degrees.", "free_energies": "A free energy adds to each method's energy the zero-point and thermal terms of a rigid rotor and harmonic oscillator, with Grimme's free-rotor entropy for soft modes, at 1 mol/L. Each state is the lowest arrangement that was found for it, with no symmetry number or entropy of conformers, so values are for one bond. Changes of conformer and of hydrogen bonds, the moves of protons away from an intermediate's centre or within the reactants' and products' complexes, and a metal's uptake of water are all taken to be fast.", "barriers_and_rates": "The barrier is the largest rise in free energy along the path, from the separate reactants, their complex, or any intermediate that is reached before that rise's top. B3LYP-D4, with estimated thermal terms, judges which minima off the path are so reached. But where such a minimum seemed deep enough to raise the barrier, and its way in lay within about 30 kJ/mol of that top, ωB97M-V at 25 °C settles it for all methods. Every method's barrier is along the path that is lowest by ωB97M-V, which needn't be its own lowest. Rates are Eyring's, with no tunnelling or recrossing. The continuum is that of pure water at 25 °C at every temperature, which is a rough stand-in for a hot or concentrated bath, and its own entropy is counted in the energy. Bringing molecules together costs a gas's entropy here, so a barrier from the separate reactants probably grows too fast with temperature, by roughly 15 kJ/mol in 100 K, and these rates give no reliable activation energy."}, "known_errors": "These calculations missed their check against measurements, in every method. On 31 measured rates of molecules in water, ωB97M-V's barriers are 13 kJ/mol (17%) off on average, which is over a hundredfold in rate. It orders 49 of 53 clearly different pairs of molecules' rates rightly, but its differences are about as far off as the measured ones are large. Against 19 etch rates of Si, Ge and their compounds, each taken as one site's barrier, it's 27 kJ/mol (30%) off, and orders only 16 of 21 clear pairs rightly, so it doesn't predict selectivities. Its 22 activation energies are 30 kJ/mol (51%) too low on average. No molecule tested an oxidation, fluoride's attack on Si, or any bond of Si or Ge but Si–O, and nothing tested HfO₂, ZrO₂, a low-k film or any III–V compound but AlN. Water's own path also runs in such a bath, so a barrier above water's doesn't mean that this etchant slows the step. In our own tests, three new searches in place of the one, with an earlier and less thorough way of following them up, moved 102 barriers by 4 kJ/mol (6%) on average, 13 of them by over 10, and by at most 26. Converging and vibrating the structures again in a triple-zeta basis on every atom moved 21 smaller cases' barriers by 1.2 kJ/mol (1.4%) on average, and by at most 4. The forces leave out the grid's response. Adding it, on a finer grid, moved 34 structures' free energies by 0.3 kJ/mol on average (0.4% of a typical barrier), and by at most 3.", "separate_reactants": {"about": "The zero of every level is the cluster alone at 1 mol/L, and the etchant together with its waters at 1 mol/L, each in the continuum.", "cluster": {"centre": "Si3", "centre's_charge": 2.03, "centre's_neighbours": [{"atoms": "Si3–C2", "group": "CH(C), which leaves", "length_ang": 1.812, "bond_order": 0.82, "charge": -0.67}, {"atoms": "Si3–F4", "group": "F", "length_ang": 1.598, "bond_order": 0.66, "charge": -0.57, "hydrogen_bonds_accepted": 0, "angle_from_the_leaving_atom": 113}, {"atoms": "Si3–F5", "group": "F", "length_ang": 1.595, "bond_order": 0.66, "charge": -0.57, "hydrogen_bonds_accepted": 0, "angle_from_the_leaving_atom": 112}, {"atoms": "Si3–F6", "group": "F", "length_ang": 1.598, "bond_order": 0.66, "charge": -0.57, "hydrogen_bonds_accepted": 0, "angle_from_the_leaving_atom": 114}], "highest_filled_eV": -10.8, "lowest_empty_eV": 0.924}, "etchant_with_its_waters": {"molecules": "OH⁻ + 3 H₂O", "highest_filled_eV": -9.85}}, "mechanism": "associative: the centre takes a new group, and the bond breaks afterwards", "lowest_path_found": [{"point": "the reactants' complex", "molecules": "SiC₂H₃F₃ + OH⁻ + 3 H₂O", "free_energy_at_25_C_kJ_per_mol": {"ωB97M-V": 33.7, "PBE0-D3(BJ)": 33.7, "r²SCAN-D4": 31.0, "LC-ωPBE-D3(BJ)": 35.5, "CCSD(T)": 35.5, "ωB97M-V in C-PCM": 42.7}, "energy_without_thermal_terms_by_ωB97M-V_kJ_per_mol": -18.7, "centre": "Si3", "centre's_charge": 2.02, "centre's_neighbours": [{"atoms": "Si3–C2", "group": "CH(C), which leaves", "length_ang": 1.813, "bond_order": 0.82, "charge": -0.67}, {"atoms": "Si3–F4", "group": "F", "length_ang": 1.595, "bond_order": 0.66, "charge": -0.57, "hydrogen_bonds_accepted": 0, "angle_from_the_leaving_atom": 114}, {"atoms": "Si3–F5", "group": "F", "length_ang": 1.595, "bond_order": 0.65, "charge": -0.56, "hydrogen_bonds_accepted": 0, "angle_from_the_leaving_atom": 113}, {"atoms": "Si3–F6", "group": "F", "length_ang": 1.598, "bond_order": 0.66, "charge": -0.57, "hydrogen_bonds_accepted": 0, "angle_from_the_leaving_atom": 113}]}, {"point": "held point 1", "what": "No lower saddle was found for this part, in which Si3–O7 forms and H14 moves from O7 to O9. In its place this is the structure relaxed with Si3–O7 held apart, from which DFT falls to the bonded side when it's let go.", "force_left_on_that_bond_eV_per_ang": 0.04, "free_energy_at_25_C_kJ_per_mol": {"ωB97M-V": 32.7, "PBE0-D3(BJ)": 34.9, "r²SCAN-D4": 30.5, "LC-ωPBE-D3(BJ)": 35.9, "CCSD(T)": 34.4, "ωB97M-V in C-PCM": 39.0}, "energy_without_thermal_terms_by_ωB97M-V_kJ_per_mol": -21.8, "note": "By ωB97M-V, with the thermal terms, it lies under a neighbouring minimum, and so is no barrier from that side.", "centre": "Si3", "centre's_charge": 2.0, "centre's_neighbours": [{"atoms": "Si3–C2", "group": "CH(C), which leaves", "length_ang": 1.815, "bond_order": 0.82, "charge": -0.66}, {"atoms": "Si3–F4", "group": "F", "length_ang": 1.597, "bond_order": 0.66, "charge": -0.57, "hydrogen_bonds_accepted": 0, "angle_from_the_leaving_atom": 114}, {"atoms": "Si3–F5", "group": "F", "length_ang": 1.596, "bond_order": 0.65, "charge": -0.57, "hydrogen_bonds_accepted": 0, "angle_from_the_leaving_atom": 115}, {"atoms": "Si3–F6", "group": "F", "length_ang": 1.599, "bond_order": 0.65, "charge": -0.57, "hydrogen_bonds_accepted": 0, "angle_from_the_leaving_atom": 111}, {"atoms": "Si3–O7", "group": "OH₂", "length_ang": 3.369, "bond_order": 0, "charge": -0.87, "hydrogen_bonds_accepted": 0, "angle_from_the_leaving_atom": 76}]}, {"point": "intermediate 1", "what": "an adduct", "molecules": "SiC₂H₄OF₃⁻ + 3 H₂O", "free_energy_at_25_C_kJ_per_mol": {"ωB97M-V": -61.7, "PBE0-D3(BJ)": -52.7, "r²SCAN-D4": -56.5, "LC-ωPBE-D3(BJ)": -57.4, "CCSD(T)": -57.4, "ωB97M-V in C-PCM": -62.1}, "energy_without_thermal_terms_by_ωB97M-V_kJ_per_mol": -138.1, "centre": "Si3", "centre's_charge": 1.89, "centre's_neighbours": [{"atoms": "Si3–C2", "group": "CH(C), which leaves", "length_ang": 1.872, "bond_order": 0.75, "charge": -0.61}, {"atoms": "Si3–F4", "group": "F", "length_ang": 1.651, "bond_order": 0.59, "charge": -0.61, "hydrogen_bonds_accepted": 0, "angle_from_the_leaving_atom": 118}, {"atoms": "Si3–F5", "group": "F", "length_ang": 1.761, "bond_order": 0.45, "charge": -0.65, "hydrogen_bonds_accepted": 1, "angle_from_the_leaving_atom": 90}, {"atoms": "Si3–F6", "group": "F", "length_ang": 1.702, "bond_order": 0.5, "charge": -0.66, "hydrogen_bonds_accepted": 0, "angle_from_the_leaving_atom": 95}, {"atoms": "Si3–O7", "group": "OH", "length_ang": 1.689, "bond_order": 0.68, "charge": -0.88, "hydrogen_bonds_accepted": 1, "angle_from_the_leaving_atom": 125}]}, {"point": "saddle 1", "what": "Between the two ends of its descents, Si3–O10 forms.", "unstable_mode_per_cm": "65i", "that_mode_mostly_changes": ["Si3–O10"], "free_energy_at_25_C_kJ_per_mol": {"ωB97M-V": -21.0, "PBE0-D3(BJ)": -8.3, "r²SCAN-D4": -15.6, "LC-ωPBE-D3(BJ)": -14.1, "CCSD(T)": -14.7, "ωB97M-V in C-PCM": -25.7}, "energy_without_thermal_terms_by_ωB97M-V_kJ_per_mol": -94.3, "centre": "Si3", "centre's_charge": 1.88, "centre's_neighbours": [{"atoms": "Si3–C2", "group": "CH(C), which leaves", "length_ang": 1.893, "bond_order": 0.72, "charge": -0.58}, {"atoms": "Si3–F4", "group": "F", "length_ang": 1.703, "bond_order": 0.51, "charge": -0.65, "hydrogen_bonds_accepted": 0, "angle_from_the_leaving_atom": 92}, {"atoms": "Si3–F5", "group": "F", "length_ang": 1.696, "bond_order": 0.54, "charge": -0.63, "hydrogen_bonds_accepted": 0, "angle_from_the_leaving_atom": 157}, {"atoms": "Si3–F6", "group": "F", "length_ang": 1.66, "bond_order": 0.56, "charge": -0.62, "hydrogen_bonds_accepted": 0, "angle_from_the_leaving_atom": 104}, {"atoms": "Si3–O9", "group": "OH", "length_ang": 1.744, "bond_order": 0.6, "charge": -0.9, "hydrogen_bonds_accepted": 1, "angle_from_the_leaving_atom": 89}, {"atoms": "Si3–O10", "group": "OH₂", "length_ang": 2.883, "bond_order": 0.07, "charge": -0.81, "hydrogen_bonds_accepted": 0, "angle_from_the_leaving_atom": 83}]}, {"point": "intermediate 2", "what": "an adduct", "molecules": "SiC₂H₆O₂F₃⁻ + 2 H₂O", "free_energy_at_25_C_kJ_per_mol": {"ωB97M-V": -22.2, "PBE0-D3(BJ)": -8.1, "r²SCAN-D4": -16.8, "LC-ωPBE-D3(BJ)": -15.5, "CCSD(T)": -12.2, "ωB97M-V in C-PCM": -28.5}, "energy_without_thermal_terms_by_ωB97M-V_kJ_per_mol": -100.7, "centre": "Si3", "centre's_charge": 1.85, "centre's_neighbours": [{"atoms": "Si3–C2", "group": "CH(C), which leaves", "length_ang": 1.908, "bond_order": 0.71, "charge": -0.56}, {"atoms": "Si3–F4", "group": "F", "length_ang": 1.693, "bond_order": 0.52, "charge": -0.65, "hydrogen_bonds_accepted": 0, "angle_from_the_leaving_atom": 96}, {"atoms": "Si3–F5", "group": "F", "length_ang": 1.719, "bond_order": 0.48, "charge": -0.66, "hydrogen_bonds_accepted": 0, "angle_from_the_leaving_atom": 93}, {"atoms": "Si3–F6", "group": "F", "length_ang": 1.713, "bond_order": 0.48, "charge": -0.66, "hydrogen_bonds_accepted": 0, "angle_from_the_leaving_atom": 91}, {"atoms": "Si3–O7", "group": "OH", "length_ang": 1.743, "bond_order": 0.6, "charge": -0.88, "hydrogen_bonds_accepted": 1, "angle_from_the_leaving_atom": 168}, {"atoms": "Si3–O10", "group": "OH₂", "length_ang": 2.198, "bond_order": 0.24, "charge": -0.73, "hydrogen_bonds_accepted": 0, "angle_from_the_leaving_atom": 85}]}, {"point": "saddle 2", "what": "Between the two ends of its descents, Si3–C2 breaks and H20 moves from O10 to C2.", "unstable_mode_per_cm": "1389i", "that_mode_mostly_changes": ["C2–H20", "O10–H20"], "free_energy_at_25_C_kJ_per_mol": {"ωB97M-V": 68.3, "PBE0-D3(BJ)": 72.1, "r²SCAN-D4": 54.9, "LC-ωPBE-D3(BJ)": 72.6, "CCSD(T)": 81.2, "ωB97M-V in C-PCM": 62.1}, "energy_without_thermal_terms_by_ωB97M-V_kJ_per_mol": -2.5, "centre": "Si3", "centre's_charge": 1.92, "centre's_neighbours": [{"atoms": "Si3–C2", "group": "CH(C), which leaves", "length_ang": 2.176, "bond_order": 0.36, "charge": -0.57}, {"atoms": "Si3–F4", "group": "F", "length_ang": 1.687, "bond_order": 0.53, "charge": -0.64, "hydrogen_bonds_accepted": 0, "angle_from_the_leaving_atom": 89}, {"atoms": "Si3–F5", "group": "F", "length_ang": 1.698, "bond_order": 0.5, "charge": -0.65, "hydrogen_bonds_accepted": 0, "angle_from_the_leaving_atom": 87}, {"atoms": "Si3–F6", "group": "F", "length_ang": 1.689, "bond_order": 0.51, "charge": -0.65, "hydrogen_bonds_accepted": 0, "angle_from_the_leaving_atom": 89}, {"atoms": "Si3–O7", "group": "OH", "length_ang": 1.725, "bond_order": 0.61, "charge": -0.89, "hydrogen_bonds_accepted": 1, "angle_from_the_leaving_atom": 174}, {"atoms": "Si3–O10", "group": "OH₂", "length_ang": 1.864, "bond_order": 0.42, "charge": -0.84, "hydrogen_bonds_accepted": 0, "angle_from_the_leaving_atom": 78}], "other_changing_bonds": [{"atoms": "C2–H20", "length_ang": 1.394, "bond_order": 0.38}, {"atoms": "O10–H20", "length_ang": 1.231, "bond_order": 0.39}]}, {"point": "the products' complex", "molecules": "SiH₂O₂F₃⁻ + C₂H₄ + 2 H₂O", "free_energy_at_25_C_kJ_per_mol": {"ωB97M-V": -154.9, "PBE0-D3(BJ)": -139.6, "r²SCAN-D4": -150.6, "LC-ωPBE-D3(BJ)": -149.0, "CCSD(T)": -153.7, "ωB97M-V in C-PCM": -156.5}, "energy_without_thermal_terms_by_ωB97M-V_kJ_per_mol": -231.2, "centre": "Si3", "centre's_charge": 2.0, "centre's_neighbours": [{"atoms": "Si3–C2", "group": "CH₂(C), which leaves", "length_ang": 4.527, "bond_order": 0, "charge": -0.34}, {"atoms": "Si3–F4", "group": "F", "length_ang": 1.69, "bond_order": 0.51, "charge": -0.66, "hydrogen_bonds_accepted": 0}, {"atoms": "Si3–F5", "group": "F", "length_ang": 1.644, "bond_order": 0.59, "charge": -0.61, "hydrogen_bonds_accepted": 0}, {"atoms": "Si3–F6", "group": "F", "length_ang": 1.717, "bond_order": 0.5, "charge": -0.66, "hydrogen_bonds_accepted": 0}, {"atoms": "Si3–O8", "group": "OH", "length_ang": 1.676, "bond_order": 0.69, "charge": -0.89, "hydrogen_bonds_accepted": 1}, {"atoms": "Si3–O9", "group": "OH", "length_ang": 1.678, "bond_order": 0.68, "charge": -0.89, "hydrogen_bonds_accepted": 1}]}], "barrier": {"at_25_C_kJ_per_mol": {"ωB97M-V": 130.0, "PBE0-D3(BJ)": 124.8, "r²SCAN-D4": 111.4, "LC-ωPBE-D3(BJ)": 130.0, "CCSD(T)": 138.5, "ωB97M-V in C-PCM": 124.2}, "range_over_the_methods_kJ_per_mol": 27.1, "that_range_as_percent_of_ωB97M-V's_barrier": 21, "by_ωB97M-V_it_runs": "from intermediate 1 to saddle 2", "its_parts_by_ωB97M-V_kJ_per_mol": {"energy_in_a_vacuum": 150.1, "the_continuum": -14.4, "zero_point_energy": -11.1, "thermal_enthalpy": -4.2, "minus_T_times_entropy": 9.6}, "the_same_rise_by_the_structures'_B3LYP-D4_kJ_per_mol": 138.8}, "rates": [{"celsius": 25, "barrier_by_ωB97M-V_kJ_per_mol": 130.0, "log10_of_the_rate_per_second_with_1_mol_per_L_of_etchant": {"ωB97M-V": -10.0, "PBE0-D3(BJ)": -9.1, "r²SCAN-D4": -6.7, "LC-ωPBE-D3(BJ)": -10.0, "CCSD(T)": -11.5, "ωB97M-V in C-PCM": -9.0}, "log10_of_the_dilute_rate_constant_from_the_separate_reactants_by_ωB97M-V_L_per_mol_s": 0.8}, {"celsius": 80, "barrier_by_ωB97M-V_kJ_per_mol": 131.3, "log10_of_the_rate_per_second_with_1_mol_per_L_of_etchant": {"ωB97M-V": -6.5, "PBE0-D3(BJ)": -5.8, "r²SCAN-D4": -3.8, "LC-ωPBE-D3(BJ)": -6.6, "CCSD(T)": -7.8, "ωB97M-V in C-PCM": -5.7}}], "another_path": {"mechanism": "associative: the centre takes a new group, and the bond breaks afterwards", "points": ["the reactants' complex", "held point 1", "intermediate 1", {"point": "saddle 3", "what": "Between the two ends of its descents, Si3–O10 forms, Si3–C2 breaks and H20 moves from O10 to C2.", "unstable_mode_per_cm": "1386i", "that_mode_mostly_changes": ["C2–H20", "O10–H20"], "free_energy_at_25_C_kJ_per_mol": {"ωB97M-V": 68.4, "PBE0-D3(BJ)": 72.2, "r²SCAN-D4": 54.9, "LC-ωPBE-D3(BJ)": 72.8, "CCSD(T)": 81.0, "ωB97M-V in C-PCM": 62.0}, "energy_without_thermal_terms_by_ωB97M-V_kJ_per_mol": -2.3, "centre": "Si3", "centre's_charge": 1.92, "centre's_neighbours": [{"atoms": "Si3–C2", "group": "CH(C), which leaves", "length_ang": 2.178, "bond_order": 0.36, "charge": -0.57}, {"atoms": "Si3–F4", "group": "F", "length_ang": 1.688, "bond_order": 0.53, "charge": -0.64, "hydrogen_bonds_accepted": 0, "angle_from_the_leaving_atom": 88}, {"atoms": "Si3–F5", "group": "F", "length_ang": 1.697, "bond_order": 0.5, "charge": -0.65, "hydrogen_bonds_accepted": 0, "angle_from_the_leaving_atom": 87}, {"atoms": "Si3–F6", "group": "F", "length_ang": 1.689, "bond_order": 0.51, "charge": -0.65, "hydrogen_bonds_accepted": 0, "angle_from_the_leaving_atom": 89}, {"atoms": "Si3–O7", "group": "OH", "length_ang": 1.725, "bond_order": 0.61, "charge": -0.89, "hydrogen_bonds_accepted": 1, "angle_from_the_leaving_atom": 174}, {"atoms": "Si3–O10", "group": "OH₂", "length_ang": 1.865, "bond_order": 0.42, "charge": -0.84, "hydrogen_bonds_accepted": 0, "angle_from_the_leaving_atom": 78}], "other_changing_bonds": [{"atoms": "C2–H20", "length_ang": 1.393, "bond_order": 0.38}, {"atoms": "O10–H20", "length_ang": 1.231, "bond_order": 0.39}]}, "the products' complex"], "barrier_at_25_C_kJ_per_mol": {"ωB97M-V": 130.0, "PBE0-D3(BJ)": 124.9, "r²SCAN-D4": 111.4, "LC-ωPBE-D3(BJ)": 130.1, "CCSD(T)": 138.4, "ωB97M-V in C-PCM": 124.2}}, "net_reaction": {"about": "That bond's reaction with the neutral reagent, between separate molecules in the continuum with no explicit water, each at 1 mol/L but for water, which is pure. Against eight measured equilibria, ωB97M-V's net reactions are 28 kJ/mol (109%) too favourable for the four in which HF replaces a borate's OH, and 6 (47%) off on average for the rest.", "smiles": "C=C[Si](F)(F)F + O >> C=C + O[Si](F)(F)F", "free_energy_at_25_C_kJ_per_mol": {"ωB97M-V": -91.5, "PBE0-D3(BJ)": -85.8, "r²SCAN-D4": -95.0, "LC-ωPBE-D3(BJ)": -87.1, "CCSD(T)": -94.3, "ωB97M-V in C-PCM": -98.5}, "energy_without_thermal_terms_by_ωB97M-V_kJ_per_mol": -78.8}, "starts_in_the_search": 7717, "series": ["SiF₃ bound to an organic group, in which what changes is the group that leaves", "SiF₃–CH=CH₂ with each etchant"], "structures_ang": {"the separate cluster": ["C 0.295 0.194 1.524", "C 0.648 0.297 0.231", "Si -0.436 -0.240 -1.118", "F -0.798 0.928 -2.147", "F -1.829 -0.811 -0.591", "F 0.199 -1.391 -2.027", "H 0.965 0.523 2.325", "H -0.670 -0.221 1.835", "H 1.626 0.720 -0.031"], "the reactants' complex": ["C -0.354 -1.651 -1.832", "C -1.387 -0.795 -1.754", "Si -1.175 0.971 -1.404", "F -1.979 1.471 -0.120", "F 0.351 1.374 -1.175", "F -1.695 1.907 -2.590", "O 0.906 -0.067 1.970", "O 2.676 -0.328 0.062", "O 0.549 2.515 2.015", "O -1.292 -1.444 1.705", "H 0.681 -1.333 -1.673", "H -0.512 -2.712 -2.055", "H -2.409 -1.162 -1.917", "H 1.330 -0.337 2.798", "H 2.268 0.115 -0.696", "H 1.989 -0.235 0.806", "H 0.699 1.508 2.001", "H 1.081 2.854 1.281", "H -1.298 -1.738 0.782", "H -0.427 -0.914 1.800"], "held point 1": ["C -0.642 0.528 2.898", "C 0.011 0.738 1.742", "Si -0.645 1.831 0.450", "F 0.313 3.049 0.065", "F -0.998 1.112 -0.931", "F -2.016 2.510 0.917", "O 2.188 0.577 -0.871", "O -1.137 -2.290 0.381", "O 0.890 -1.669 -1.139", "O -0.324 -0.843 -3.308", "H -1.603 1.002 3.123", "H -0.233 -0.135 3.668", "H 0.969 0.241 1.561", "H 1.705 -0.311 -0.983", "H -0.328 -2.060 -0.192", "H -1.091 -1.677 1.128", "H 1.480 -2.418 -1.306", "H 2.058 1.034 -1.714", "H 0.155 -1.189 -2.481", "H -0.751 -0.027 -3.009"], "intermediate 1": ["C 0.737 -1.190 2.045", "C 0.174 -0.014 1.718", "Si 0.931 1.307 0.628", "F 1.623 2.616 1.357", "F -0.591 2.193 0.635", "F 2.455 0.554 0.540", "O 0.880 1.299 -1.061", "O -2.669 0.817 -0.659", "O 0.858 -1.159 -2.271", "O -1.392 -1.702 -0.751", "H 1.732 -1.472 1.686", "H 0.223 -1.919 2.682", "H -0.830 0.185 2.116", "H 0.093 1.734 -1.423", "H -2.250 -0.071 -0.720", "H -2.010 1.355 -0.180", "H 0.943 -0.246 -1.902", "H 0.707 -1.036 -3.220", "H -0.622 -1.569 -1.355", "H -0.991 -1.680 0.134"], "saddle 1": ["C -2.159 1.073 -0.343", "C -0.976 1.116 0.290", "Si -0.415 0.107 1.790", "F -1.991 -0.484 2.045", "F 0.099 -1.264 2.647", "F -0.436 1.191 3.046", "O 0.398 -0.839 -2.465", "O 2.225 0.715 -1.170", "O 1.241 0.311 1.281", "O -0.446 -2.059 -0.113", "H -2.954 0.386 -0.036", "H -2.382 1.718 -1.202", "H -0.240 1.832 -0.101", "H 1.089 -0.243 -2.076", "H 0.884 -1.440 -3.049", "H 2.142 1.660 -1.367", "H 1.858 0.607 -0.249", "H 1.872 -0.209 1.799", "H -0.140 -1.658 -0.960", "H 0.331 -2.521 0.232"], "intermediate 2": ["C 1.465 0.229 -2.923", "C 1.137 0.951 -1.840", "Si -0.427 0.827 -0.754", "F -1.033 2.357 -1.155", "F -1.313 0.012 -1.980", "F 0.453 1.390 0.604", "O -1.700 0.422 0.367", "O 0.702 -1.506 2.423", "O -1.498 -0.017 2.964", "O 0.326 -1.173 -0.240", "H 2.399 0.389 -3.477", "H 0.812 -0.562 -3.309", "H 1.862 1.720 -1.531", "H -2.418 -0.065 -0.060", "H -0.083 -0.991 2.746", "H 0.546 -2.418 2.710", "H -1.314 0.827 3.402", "H -1.594 0.204 1.990", "H 0.489 -1.312 0.733", "H 1.189 -1.285 -0.670"], "saddle 2": ["C 0.264 -0.526 2.960", "C -0.437 0.405 2.288", "Si 0.031 1.125 0.288", "F 1.141 2.191 0.980", "F -1.220 2.252 0.506", "F 1.205 -0.082 0.154", "O 0.287 1.577 -1.357", "O 0.568 -0.358 -3.197", "O -0.500 -2.294 -1.592", "O -1.295 -0.141 -0.049", "H 0.841 -1.294 2.431", "H 0.296 -0.577 4.057", "H -1.009 1.128 2.886", "H -0.327 2.260 -1.659", "H 1.514 -0.439 -3.390", "H 0.499 0.384 -2.534", "H -0.043 -1.687 -2.228", "H 0.209 -2.825 -1.199", "H -0.979 -0.963 -0.501", "H -1.047 -0.134 1.156"], "the products' complex": ["C -0.295 -0.424 -2.246", "C -0.117 -1.728 -2.013", "Si 1.410 0.529 1.602", "F 0.344 1.160 2.751", "F 2.652 0.688 2.667", "F 2.513 -0.116 0.455", "O -1.736 2.134 0.222", "O 1.055 1.817 0.592", "O 0.531 -0.901 1.602", "O -2.081 -0.662 0.644", "H -0.994 -0.066 -3.010", "H 0.250 0.339 -1.681", "H 0.584 -2.082 -1.249", "H -1.930 -0.954 -0.270", "H -0.762 2.129 0.334", "H 1.514 1.782 -0.260", "H -1.977 1.194 0.367", "H 0.894 -1.574 1.007", "H -1.196 -0.771 1.063", "H -0.661 -2.494 -2.576"], "saddle 3": ["C 0.249 -1.462 2.653", "C -0.575 -0.477 2.251", "Si -0.147 0.949 0.662", "F 0.707 1.873 1.786", "F -1.596 1.721 1.091", "F 1.238 0.066 0.270", "O 0.105 1.970 -0.705", "O 1.024 0.795 -2.942", "O 0.071 -1.674 -2.263", "O -1.193 -0.321 -0.216", "H 0.984 -1.903 1.968", "H 0.233 -1.881 3.668", "H -1.300 -0.101 2.987", "H -0.619 2.594 -0.848", "H 0.574 1.192 -3.702", "H 0.670 1.278 -2.145", "H 0.824 -2.222 -1.993", "H 0.473 -0.832 -2.597", "H -0.706 -0.883 -0.870", "H -1.016 -0.684 0.946"]}, "run_times": ["search by a learned potential (OrbMol-v2) plus a model of solvation, 2 runs (11 to 20 atoms): 298 to 946 s each on 16 vCPUs (AMD EPYC).", "convergence of saddles, with the descents to their ends, by B3LYP-D4 in C-PCM water, in PySCF, 4 runs (20 atoms): 260 to 667 s each on 8 vCPUs (AMD EPYC, Intel Xeon).", "relaxation of the lowest candidates by B3LYP-D4 in C-PCM water, in PySCF, 4 runs (20 atoms): 241 to 578 s each on 8 vCPUs (AMD EPYC, Intel Xeon).", "vibrations by B3LYP-D4 in C-PCM water, in PySCF, 8 runs (20 atoms): 300 to 517 s each on 16 vCPUs (AMD EPYC, Intel Xeon).", "search by a learned potential (OrbMol-v2) plus a model of solvation, 4 runs (3 to 9 atoms): 10 to 93 s each on 4 vCPUs (AMD EPYC).", "relaxation of the lowest candidates by B3LYP-D4 in C-PCM water, in PySCF, 5 runs (3 to 11 atoms): 12 to 108 s each on 4 vCPUs (AMD EPYC).", "vibrations by B3LYP-D4 in C-PCM water, in PySCF, 5 runs (3 to 11 atoms): 7 to 128 s each on 4 vCPUs (AMD EPYC).", "def2-TZVPD single points in PySCF, in four functionals in SMD water, and in ωB97M-V also in C-PCM and a vacuum, 13 runs (3 to 20 atoms): 18 to 574 s each on 4 vCPUs (AMD EPYC, Intel Xeon)."]}